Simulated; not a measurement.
{"formula": "CuMg14ZnO16", "space_group": "Pmmm", "property": "magnetic ground state among collinear orders", "method": {"name": "r²SCAN+U (U = 3 eV on Cu)", "program": "dft", "known_error": "It can choose the wrong order, or give one to a crystal that really has none, and on three antiferromagnets of divalent Cu in our tests, r²SCAN with a U made the strongest coupling 1.3 to 1.9 times the measured one. Its competing phases and elements may have used any of our builds. Put on one zero, their energies agreed within 0.13 meV per atom in nine of ten, but about one magnetic run in fifty ended in another state."}, "notes": ["The moments are spins alone, and a site's is that within a sphere whose radius is about 0.4 of its atom's shortest bond.", "A label such as O5 counts that element's sites, in the structure's order.", "In our tests on ten oxides and oxychlorides of divalent Cu, the gap in r²SCAN with a U missed measured ones by 0.4 eV on average, and was from 1.0 too narrow to 0.4 too wide."], "caution": "Some of these results are doubtful; see the notes after them.", "structure": {"cell": {"a": 4.203, "b": 8.371, "c": 8.485}, "sites": [["Cu", "1a", 0, 0, 0], ["Mg", "1c", 0, 0, 0.5], ["Mg", "1g", 0, 0.5, 0.5], ["Mg", "2o", 0.5, 0.2473, 0], ["Mg", "2p", 0.5, 0.2498, 0.5], ["Mg", "2s", 0.5, 0, 0.2508], ["Mg", "2t", 0.5, 0.5, 0.2496], ["Mg", "4u", 0, 0.2475, 0.2507], ["Zn", "1e", 0, 0.5, 0], ["O", "1b", 0.5, 0, 0], ["O", "1d", 0.5, 0, 0.5], ["O", "1f", 0.5, 0.5, 0], ["O", "1h", 0.5, 0.5, 0.5], ["O", "2m", 0, 0.2413, 0], ["O", "2n", 0, 0.2525, 0.5], ["O", "2q", 0, 0, 0.2607], ["O", "2r", 0, 0.5, 0.2495], ["O", "4v", 0.5, 0.2504, 0.2487]], "relaxed_in": "r²SCAN+U (U = 3 eV on Cu)", "starting_structure": "a calculated one from the Materials Project"}, "values": {"magnetic_order": "antiferromagnetic", "kind_of_order_is_decided_in_this_method": true, "net_moment_μB_per_formula_unit": 0.0, "site_moments_μB": {"Cu": [0.67, -0.67], "O5": [0.07, -0.07]}, "list_of_orders": [{"order": "the ground state's order (spins opposed in all of the Cu–Cu pairs at 4.21 Å, all at 8.37 Å and none at 8.47 Å)", "energy_meV_per_magnetic_atom": -21}, {"order": "spins opposed in all of the Cu–Cu pairs at 4.21 Å, all at 8.37 Å and all at 8.47 Å", "energy_meV_per_magnetic_atom": -21}, {"order": "spins opposed in all of the Cu–Cu pairs at 4.21 Å, none at 8.37 Å and all at 8.47 Å", "energy_meV_per_magnetic_atom": -21}, {"order": "spins opposed in all of the Cu–Cu pairs at 4.21 Å, none at 8.37 Å and none at 8.47 Å", "energy_meV_per_magnetic_atom": -21}, {"order": "parallel spins", "energy_meV_per_magnetic_atom": 0}]}, "ground_state": {"method": "r²SCAN+U", "program": "dft", "energy_above_hull_meV_per_atom": 16}, "notes_on_the_results": {"notes": ["By their coarse meshes of k-points, the list's energies can be several meV off.", "Spins are opposed in all of the Cu–Cu pairs at 4.20 Å. The spins form alternating (110) layers, 3.8 Å apart. The pairs that O bridges at over 140° are Cu–O–Cu at 4.20 Å (180°), all opposed.", "This is the lowest state found from nine collinear starts. The list's distances and energies, per Cu, are from rougher runs with fewer k-points, on the structure relaxed from parallel spins. With the two compared states relaxed and with the full k-points, this state lies 23 meV per Cu below parallel spins. The list leaves out further states, from −0.9 up.", "The electrons with a U may settle in several states, and this is the lowest that a search found in this cell."]}}